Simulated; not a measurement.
{"material": "amorphous SiO₂/largely crystalline HfO₂ with an oxide layer of 50% Ge and 50% Zr", "family": "dipole layers between amorphous silica and largely crystalline hafnia", "design": {"dopant": "Ge", "codopant": "Zr", "share": 50}, "added_cations_1e14_per_cm2": {"Ge": 3.63, "Zr": 3.63}, "method": "Learned potentials made this structure. NEP89 quenched the two films, and PET-MAD relaxed them, and then, with every mass set to 25 u, melted the middle of the stack at 5000 K, held it at 3200 K for 4.5 ps, cooled it to 1400 K in 9 ps and then to 100 K, and relaxed it. r²SCAN at 500 eV (PAW, Γ point, dipole correction) then relaxed it for up to 12 steps, towards 0.12 eV/Å. Atoms tagged 0 stayed where the potentials put them, and those tagged 2 moved as one body. The undoped stacks' and crystalline oxides' values were calculated beforehand in the DFT code, with the same PAW files. A threshold shift is the vacuum step of a blank, which is the same stack with a layer of HfO₂, less this stack's.", "check_against_measurements": "This method missed its check: for six elements, differences between mean shifts were 0.32 V off, where 0.25 was allowed and predicting no change gives 0.44. That supports a large change's direction, and not its size. The other quantities are unchecked. No measured shift was compared for Ge. No measured shift was compared for Zr.", "limits": "There is no silicon channel, gate metal or fixed charge, and the layer was put at the interface by hand. The potentials have no explicit long-range electrostatics. PET-MAD's energies favour large dipoles more than r²SCAN's do, so it probably exaggerates differences between layers. The slab's free faces can set its gap. The melt's height is fixed by an assumed volume for each oxide, which the added thickness mostly repeats.", "note": "This is one small glass. Its step scatters from glass to glass by 0.6 to 1.2 V, depending on the layer, so only the mean of many is a prediction. A state's shares are as the DFT code divides it among the atoms, and another division would give other shares.", "zero_of_the_shifts": "The blank only adds HfO₂ to HfO₂, which should shift nothing, yet its vacuum step lies 0.26 ± 0.05 V from that of the stack with no layer, for an unknown cause. So the zero of these shifts is unsure by about that much, and those from the blank were mostly more negative than the measured ones. This layer's mean shift is negative from the blank and positive from the stack with no layer, so the calculation doesn't show which way it moves a threshold.", "threshold_shift_of_all_cells_V": {"mean": -0.046, "standard_error": 0.062, "cells": 127, "mean_from_the_stack_with_no_layer": 0.218}, "r2SCAN": {"vacuum_step_hafnia_less_silica_eV": -1.002, "slab_gap_eV": 4.18, "highest_filled_state_shares": {"Si": 0.0, "O": 0.94, "Hf": 0.06, "Ge": 0.0, "Zr": 0.0}, "lowest_empty_state_shares": {"Si": 0.02, "O": 0.52, "Hf": 0.06, "Ge": 0.15, "Zr": 0.25}, "threshold_shift_V": -0.394, "largest_force_left_eV_per_angstrom": 0.114, "dopants": {"Ge": {"effective_coordination_number": 3.94, "oxygen_bond_angstrom": 1.748, "share_of_its_oxygens_on_Si": 0.21, "share_of_its_oxygens_on_Hf": 0.36}, "Zr": {"effective_coordination_number": 4.34, "oxygen_bond_angstrom": 2.022, "share_of_its_oxygens_on_Si": 0.13, "share_of_its_oxygens_on_Hf": 0.4}}, "Si_O_Si_bridges": 45, "oxygens_on_one_Si": 6, "O_O_bonds": 0}, "structure_from_the_learned_potentials": {"cell_angstrom": [10.5, 10.5, 29.0], "elements": "Si O O Si O O O O O O O O O O Si O O O O Si O Si O Si O O O Si O O Si O Si Si O O O O O Si O O Si Si Si Si Si O O O O O O Si Si O O O Si Si Si Si O O O O O O Si Si O O O O Hf O O Hf Hf O O Hf O O O O O Hf Hf O O Hf Hf O O Hf O O O O O Hf O O O Hf Hf Hf O O Hf O O O Hf O O O O O O O O Hf O Hf Hf Hf Hf O O O O O O O O Hf Hf Hf Hf O O O O O Ge O O O Ge O Zr O O Zr Ge O O O O O O O Zr Ge O Zr", "tags": "100111110011010010000000101011011001100100010100000110010011110011111001221221222221111112221121211121212221121212221122112211212111221212221111111111111111111111111111", "positions_angstrom": [[5.472, 5.407, 9.827], [6.033, 1.217, 6.234], [3.886, 8.082, 8.55], [3.085, 4.685, 11.76], [1.776, 0.887, 11.765], [10.295, 6.834, 11.494], [10.489, 0.636, 9.456], [6.698, 4.494, 10.358], [4.447, 2.524, 7.96], [1.002, 2.716, 5.197], [3.22, 3.167, 12.311], [9.728, 1.168, 11.945], [8.086, 0.843, 7.92], [1.674, 7.796, 9.823], [3.244, 1.565, 8.49], [6.092, 9.52, 7.766], [7.039, 8.845, 14.832], [9.304, 9.105, 7.969], [6.905, 5.936, 5.962], [1.547, 9.244, 5.801], [5.449, 5.414, 8.213], [9.769, 4.477, 8.43], [0.288, 3.91, 7.33], [2.596, 6.413, 5.924], [7.386, 0.172, 12.805], [10.462, 9.365, 5.522], [8.204, 10.336, 10.275], [6.982, 0.121, 6.936], [3.58, 5.734, 12.897], [4.023, 4.926, 10.442], [2.14, 1.703, 5.812], [1.476, 4.858, 11.62], [5.756, 8.229, 11.22], [4.805, 9.402, 8.737], [7.857, 9.764, 5.868], [8.842, 3.384, 9.215], [1.801, 7.934, 12.678], [8.753, 5.523, 7.74], [1.642, 5.239, 5.326], [3.164, 1.72, 11.55], [5.622, 3.816, 6.061], [9.032, 7.354, 5.905], [8.516, 5.862, 6.176], [7.72, 9.132, 13.395], [4.952, 2.414, 6.41], [0.383, 0.451, 11.068], [9.152, 8.893, 6.333], [4.192, 6.049, 5.904], [2.104, 0.169, 5.26], [2.278, 7.878, 5.219], [9.487, 4.816, 5.314], [2.982, 2.047, 9.974], [0.217, 9.374, 11.26], [5.515, 5.344, 6.577], [2.284, 7.912, 8.301], [5.507, 9.456, 10.189], [2.138, 6.531, 7.479], [2.01, 1.713, 7.448], [9.075, 10.47, 8.886], [0.931, 7.963, 11.271], [0.01, 5.288, 11.094], [8.049, 3.672, 10.616], [3.814, 0.082, 8.328], [1.738, 9.137, 7.404], [0.172, 5.236, 9.499], [9.302, 8.87, 13.613], [5.828, 6.878, 10.36], [7.506, 2.29, 11.294], [8.186, 0.845, 11.555], [0.465, 4.179, 5.739], [3.65, 2.209, 5.462], [5.737, 3.37, 16.372], [7.199, 10.141, 23.736], [1.951, 3.13, 23.754], [7.314, 8.473, 19.671], [1.951, 10.135, 23.742], [4.394, 6.627, 23.803], [2.238, 8.448, 19.655], [5.823, 3.13, 22.262], [9.638, 3.134, 23.8], [7.198, 3.137, 23.73], [0.578, 10.135, 22.27], [9.64, 6.637, 23.794], [8.883, 5.036, 18.18], [0.77, 6.527, 20.11], [8.554, 3.194, 19.838], [3.365, 3.105, 19.856], [4.807, 6.547, 18.532], [7.516, 4.959, 19.728], [1.95, 6.637, 23.752], [4.394, 3.125, 23.798], [0.58, 3.136, 22.279], [2.13, 4.818, 19.689], [6.48, 1.693, 17.989], [9.963, 4.885, 21.984], [4.923, 3.132, 18.47], [1.987, 8.383, 21.79], [9.057, 1.335, 18.345], [8.661, 8.373, 18.056], [0.816, 8.354, 18.195], [7.235, 8.384, 21.785], [9.979, 6.73, 18.491], [9.962, 8.386, 21.978], [4.018, 8.017, 14.687], [1.99, 4.887, 21.797], [8.493, 8.385, 23.367], [3.243, 1.378, 23.375], [7.521, 1.264, 19.732], [3.318, 10.07, 19.582], [7.237, 4.893, 21.781], [2.313, 1.276, 19.598], [4.394, 10.127, 23.8], [8.666, 10.019, 19.919], [9.64, 10.135, 23.793], [8.49, 1.385, 23.364], [7.234, 1.386, 21.778], [0.791, 3.189, 19.948], [6.015, 6.729, 20.172], [9.962, 1.388, 21.98], [4.707, 1.378, 21.979], [0.841, 10.158, 20.114], [8.728, 3.041, 16.499], [4.712, 4.881, 21.988], [3.242, 8.377, 23.376], [6.054, 3.041, 20.15], [7.496, 7.613, 16.287], [8.49, 4.885, 23.367], [10.061, 10.09, 18.378], [5.824, 10.131, 22.268], [1.642, 6.972, 15.63], [1.71, 3.173, 15.866], [9.191, 4.43, 11.536], [1.987, 1.39, 21.79], [4.71, 8.379, 21.985], [6.017, 4.925, 18.372], [7.2, 6.636, 23.746], [3.987, 5.269, 15.479], [0.581, 6.636, 22.276], [5.829, 6.631, 22.273], [3.246, 4.878, 23.38], [9.842, 3.206, 18.275], [6.856, 1.258, 15.083], [6.177, 10.151, 20.118], [5.777, 3.74, 13.734], [4.403, 8.328, 12.071], [1.082, 1.15, 17.939], [7.208, 2.251, 16.439], [0.9, 5.036, 17.95], [3.491, 4.838, 17.996], [4.506, 1.017, 12.06], [3.426, 7.448, 13.144], [6.219, 7.878, 17.865], [2.433, 1.324, 16.225], [3.317, 6.651, 19.878], [3.87, 1.404, 14.858], [5.417, 1.76, 13.754], [5.598, 4.693, 15.181], [6.696, 5.974, 15.562], [9.462, 7.111, 16.085], [8.564, 6.734, 19.97], [3.602, 1.677, 17.76], [1.991, 9.694, 15.727], [7.05, 8.252, 12.193], [9.852, 9.956, 16.304], [0.008, 8.584, 15.198], [2.893, 8.207, 16.013], [3.463, 7.888, 17.611], [2.23, 5.001, 16.318]]}, "structure_after_r2SCAN": {"cell_angstrom": [10.5, 10.5, 29.0], "elements": "Si O O Si O O O O O O O O O O Si O O O O Si O Si O Si O O O Si O O Si O Si Si O O O O O Si O O Si Si Si Si Si O O O O O O Si Si O O O Si Si Si Si O O O O O O Si Si O O O O Hf O O Hf Hf O O Hf O O O O O Hf Hf O O Hf Hf O O Hf O O O O O Hf O O O Hf Hf Hf O O Hf O O O Hf O O O O O O O O Hf O Hf Hf Hf Hf O O O O O O O O Hf Hf Hf Hf O O O O O Ge O O O Ge O Zr O O Zr Ge O O O O O O O Zr Ge O Zr", "tags": "100111110011010010000000101011011001100100010100000110010011110011111001221221222221111112221121211121212221121212221122112211212111221212221111111111111111111111111111", "positions_angstrom": [[5.399, 5.346, 9.831], [6.033, 1.217, 6.234], [3.886, 8.082, 8.55], [3.045, 4.639, 11.762], [1.627, 0.87, 11.722], [10.238, 6.797, 11.465], [10.419, 0.62, 9.466], [6.676, 4.503, 10.354], [4.447, 2.524, 7.96], [1.002, 2.716, 5.197], [3.092, 3.104, 12.325], [9.61, 1.135, 11.957], [8.086, 0.843, 7.92], [1.606, 7.813, 9.778], [3.244, 1.565, 8.49], [6.092, 9.52, 7.766], [6.716, 8.695, 14.707], [9.304, 9.105, 7.969], [6.905, 5.936, 5.962], [1.547, 9.244, 5.801], [5.449, 5.414, 8.213], [9.769, 4.477, 8.43], [0.288, 3.91, 7.33], [2.596, 6.413, 5.924], [7.328, 0.098, 12.819], [10.462, 9.365, 5.522], [8.123, 10.307, 10.265], [6.982, 0.121, 6.936], [3.619, 5.725, 12.83], [3.964, 4.773, 10.414], [2.14, 1.703, 5.812], [1.436, 4.847, 11.672], [5.683, 8.181, 11.262], [4.805, 9.402, 8.737], [7.857, 9.764, 5.868], [8.816, 3.386, 9.187], [1.82, 7.901, 12.519], [8.753, 5.523, 7.74], [1.642, 5.239, 5.326], [3.012, 1.665, 11.539], [5.622, 3.816, 6.061], [9.032, 7.354, 5.905], [8.516, 5.862, 6.176], [7.557, 9.05, 13.36], [4.952, 2.414, 6.41], [0.241, 0.403, 11.076], [9.152, 8.893, 6.333], [4.192, 6.049, 5.904], [2.104, 0.169, 5.26], [2.278, 7.878, 5.219], [9.487, 4.816, 5.314], [2.96, 2.019, 9.974], [0.084, 9.326, 11.267], [5.515, 5.344, 6.577], [2.284, 7.912, 8.301], [5.407, 9.409, 10.234], [2.138, 6.531, 7.479], [2.01, 1.713, 7.448], [9.023, 10.446, 8.9], [0.852, 7.941, 11.221], [-0.028, 5.25, 11.108], [8.01, 3.637, 10.588], [3.814, 0.082, 8.328], [1.738, 9.137, 7.404], [0.183, 5.187, 9.518], [9.107, 8.745, 13.7], [5.581, 6.822, 10.427], [7.439, 2.254, 11.216], [8.065, 0.804, 11.568], [0.465, 4.179, 5.739], [3.65, 2.209, 5.462], [4.876, 3.218, 16.371], [6.243, 10.045, 23.759], [0.995, 3.034, 23.776], [6.395, 8.384, 19.689], [0.995, 10.038, 23.764], [3.438, 6.53, 23.825], [1.328, 8.336, 19.676], [4.867, 3.034, 22.285], [8.682, 3.037, 23.822], [6.242, 3.041, 23.752], [-0.378, 10.039, 22.292], [8.684, 6.541, 23.816], [8.031, 4.908, 18.258], [-0.141, 6.458, 20.128], [7.633, 3.068, 19.876], [2.444, 3.023, 19.87], [3.953, 6.445, 18.544], [6.623, 4.85, 19.757], [0.995, 6.541, 23.775], [3.438, 3.028, 23.82], [-0.376, 3.04, 22.301], [1.236, 4.739, 19.709], [5.549, 1.567, 18.03], [9.008, 4.788, 22.007], [4.014, 3.028, 18.484], [1.031, 8.286, 21.813], [8.096, 1.217, 18.369], [7.783, 8.342, 18.089], [-0.056, 8.258, 18.161], [6.279, 8.288, 21.808], [9.079, 6.625, 18.504], [9.006, 8.29, 22.001], [3.532, 7.913, 14.829], [1.034, 4.791, 21.82], [7.537, 8.289, 23.39], [2.287, 1.281, 23.398], [6.579, 1.155, 19.775], [2.382, 9.975, 19.604], [6.281, 4.796, 21.803], [1.4, 1.194, 19.641], [3.438, 10.031, 23.823], [7.736, 9.926, 19.989], [8.684, 10.039, 23.815], [7.534, 1.289, 23.386], [6.278, 1.289, 21.801], [-0.135, 3.118, 20.006], [5.092, 6.634, 20.193], [9.006, 1.292, 22.002], [3.751, 1.282, 22.001], [-0.08, 10.055, 20.134], [7.842, 2.952, 16.558], [3.756, 4.785, 22.01], [2.287, 8.28, 23.398], [5.115, 2.938, 20.172], [6.73, 7.55, 16.302], [7.534, 4.788, 23.39], [9.15, 10.017, 18.452], [4.869, 10.034, 22.29], [0.963, 6.88, 15.618], [0.831, 3.079, 15.893], [9.156, 4.377, 11.529], [1.031, 1.293, 21.813], [3.755, 8.282, 22.007], [5.152, 4.809, 18.375], [6.244, 6.54, 23.769], [3.158, 5.077, 15.424], [-0.375, 6.539, 22.298], [4.873, 6.535, 22.295], [2.29, 4.782, 23.403], [8.958, 3.063, 18.345], [6.029, 1.023, 15.216], [5.234, 10.045, 20.138], [5.258, 3.664, 13.849], [4.531, 8.354, 12.372], [0.143, 1.154, 18.011], [6.364, 2.103, 16.525], [0.055, 4.95, 17.965], [2.637, 4.738, 18.002], [4.258, 0.9, 12.185], [3.349, 7.419, 13.16], [5.375, 7.764, 17.861], [1.526, 1.23, 16.259], [2.408, 6.548, 19.873], [2.966, 1.374, 14.903], [4.644, 1.75, 13.986], [4.829, 4.613, 15.234], [5.86, 5.937, 15.624], [8.673, 6.951, 16.264], [7.638, 6.655, 19.964], [2.69, 1.568, 17.794], [1.298, 9.56, 15.772], [7.078, 8.175, 12.07], [9.118, 9.951, 16.39], [-0.643, 8.456, 15.506], [2.239, 8.085, 15.986], [2.646, 7.79, 17.633], [1.398, 4.886, 16.328]]}, "run_times": ["melt and quench of 2 cells with the learned potential PET-MAD, 64 runs (168 atoms): 2,109 to 6,136 s each on 4 vCPUs (AMD EPYC, Intel Xeon).", "r²SCAN relaxation, 128 runs (168 atoms): 109 to 1,569 s each on 16 vCPUs (AMD EPYC, Intel Xeon).", "HSE06 single point, 4 runs (168 atoms): 424 to 1,477 s each on 16 vCPUs (AMD EPYC, Intel Xeon)."]}